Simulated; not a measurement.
{"formula": "Sr4FeIrO8", "space_group": "Cmmm", "property": "magnetic ordering temperature, exchange couplings and magnons", "method": {"name": "r²SCAN linear response, with a classical Monte Carlo", "program": "The DFT code and UppASD 6.0.2"}, "notes": ["These values belong to the calculated collinear order, which may well not be the real one, and another order would have others.", "The spins are turned slightly, with all the electrons free to relax, and the energy is mapped on E = −Σ J e·e over pairs of unit vectors, so a positive J favours parallel spins.", "The response leaves out the U with which the crystal was relaxed.", "The model leaves out anisotropy, which can hold a collinear order against a small gain.", "The Curie–Weiss temperature is much rougher than an ordering temperature, and can have the wrong sign where couplings compete.", "A coupling's neighbours are the number of such pairs that an atom of its first site has, on average.", "An element's sites are numbered as they come in the structure.", "The values leave out spin–orbit coupling.", "The remaining notes are on the crystal's structure and ground state.", "r²SCAN+U can choose the wrong magnetic order, or give one to a crystal that really has none."], "caution": "Some of these results are doubtful; see the notes after them.", "structure": {"cell": {"a": 5.547, "b": 12.523, "c": 5.576}, "sites": [["Sr", "4i", 0, 0.355, 0], ["Sr", "4j", 0, 0.1431, 0.5], ["Fe", "2a", 0, 0, 0], ["Ir", "2c", 0.5, 0, 0.5], ["O", "4i", 0, 0.1613, 0], ["O", "4j", 0, 0.3407, 0.5], ["O", "8o", 0.2529, 0, 0.2529]], "relaxed_in": "r²SCAN+U (U = 2.5 eV on Fe)", "starting_structure": "a calculated one, made by putting other elements into a structure from the Materials Project or the Crystallography Open Database and relaxing it with the learned potential PET-OMat"}, "values": {"curie_temperature_K": null, "mean_field_temperature_K": null, "curie_weiss_temperature_K": -27, "model_keeps_the_order": false, "magnon_bandwidth_meV": null, "mean_spins_with_what_they_induce_μB": {"Fe": 7.0}, "chief_couplings": [{"pair": "Fe–Fe", "distance_Å": 5.55, "neighbours": 2, "J_meV": 7.4}, {"pair": "Fe–Fe", "distance_Å": 5.58, "neighbours": 2, "J_meV": 7.4}, {"pair": "Fe–Fe", "distance_Å": 6.85, "neighbours": 4, "J_meV": -0.23}, {"pair": "Fe–Fe", "distance_Å": 7.87, "neighbours": 4, "J_meV": -9.1}, {"pair": "Fe–Fe", "distance_Å": 8.83, "neighbours": 8, "J_meV": -0.08}]}, "ground_state": {"method": "r²SCAN+U", "program": "dft", "energy_above_hull_meV_per_atom": 0, "magnetic_order": "ferromagnetic", "kind_of_order_is_decided_in_this_method": false}, "notes_on_the_results": {"notes": ["An oxide or a halide without a gap is often a false metal, whose couplings can be far from the real crystal's.", "In this calculation it is a metal. The moments on Ir (1.22 μB), O1 (0.21 μB), O2 (0.12 μB) and O3 (0.25 μB) count as induced, and not as spins. Induced moments are by Hirshfeld's partitioning.", "All of one atom's couplings add up to: Fe −7.02 meV. The model fades them out between 12 and 24 Å, and each sum is of the faded ones, though the chief couplings are given whole.", "Cooled in UppASD, the model ends in another collinear order, 22 meV per spin below this order. In that state the Fe–Fe pairs at 5.58 Å that are parallel in this order have a mean cosine of −0.99, and the Fe–Fe pairs at 7.87 Å that are parallel in this order have a mean cosine of −1.00.", "In a classical Monte Carlo (UppASD) the cooled state orders at 68 K, against 146 K in mean field. Since that state isn't the collinear order that was calculated, neither of its temperatures is given as a value. Couplings from small turns may not hold so far from the calculated order, so they suggest only that turning some spins would lower it. In one direction its order has next to no stiffness, since its layers or chains are hardly coupled or since couplings cancel, and a lone layer or chain of such spins never quite orders. So the Monte Carlo's figure is only an estimate: the temperature at which the order spreads across the finite sample that was simulated, or across one of its layers. Whether and where the real crystal orders would depend on its anisotropy and on quantum fluctuations, which are left out.", "The response is on a k-mesh of 576 points, with a smearing of 0.1 eV.", "A metal's distant couplings converge slowly. In our test on 142 metals of up to 16 atoms, by the force theorem, a k-mesh 1.5 times as fine, with the couplings faded out by 36 Å, changed the mean-field temperature by a median 1%. It changed those stiffnesses and magnon speeds that we would give as values by a median 3%, and one in ten by over 14%, and it reversed the order's stability against small turns in 9 of the metals.", "The remaining notes are on the crystal's structure and ground state.", "The magnetic order is undecided, since the lowest states are too close to rank with confidence.", "The ground state's Fermi level lies about 0.6 eV below a gap of about 1.0 eV, with 2 holes between them for every 14 atoms.", "The crystal comes out as a metal with its U, which suits insulators: a U favours moments, and an order of charges or orbitals that would open a gap can be missed.", "The ground state leaves out spin–orbit coupling, which is strong on Ir, and can change or remove the moments, and with them the order and any gap.", "A further run with spin–orbit coupling ended with markedly other moments than the ground state's, which may or may not be the coupling's doing."]}, "run_times": {"this_property": ["r²SCAN single point (14 atoms, 96 k-points, spin-polarised, light settings): 29 s on 4 vCPUs (AMD EPYC).", "r²SCAN single point with exchange couplings (14 atoms, 576 k-points, spin-polarised): 7.8 min on 8 vCPUs (Intel Xeon).", "UppASD, classical Heisenberg Monte Carlo temperature scan with the model's ground state (1 spin and 153 couplings per cell, supercells of some thousands of spins): 3.4 min on 2 vCPUs (AMD EPYC).", "Together these used 71 vCPU-minutes."]}}